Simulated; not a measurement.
{"formula": "Fe3O2F4", "space_group": "C2/m", "property": "band gap", "method": {"name": "HSE06, without phonons or spin–orbit coupling", "program": "dft", "known_error": "In our tests on 44 magnetic insulators of 3d metals, HSE06 missed the measured gap, mostly an edge of absorption, by 0.7 eV on average, and was usually too wide."}, "notes": ["The least direct gap is taken within one spin.", "Coordinates of k are in the reciprocal axes of the conventional cell.", "The remaining notes are on the crystal's structure and ground state.", "r²SCAN+U can choose the wrong magnetic order, or give one to a crystal that really has none."], "structure": {"cell": {"a": 6.453, "b": 6.912, "c": 9.169, "beta": 90.58}, "sites": [["Fe", "2a", 0, 0, 0], ["Fe", "2d", 0, 0.5, 0.5], ["Fe", "4i", 0.0143, 0, 0.6558], ["Fe", "4i", 0.4687, 0, 0.8337], ["O", "4i", 0.175, 0, 0.832], ["O", "4i", 0.2043, 0, 0.496], ["F", "4g", 0, 0.2898, 0], ["F", "4i", 0.2161, 0, 0.1671], ["F", "8j", 0.0038, 0.2966, 0.3405]], "relaxed_in": "r²SCAN+U (U = 2.5 eV on Fe)", "starting_structure": "a calculated one from the Materials Project"}, "values": {"band_gap_eV": 1.37, "gap_type": "indirect, but nearly direct", "valence_top_at": "zone-boundary point k = (0, 1, 0)", "conduction_bottom_at": "zone-boundary point k = (0.5, 0.5, 0)", "least_direct_gap_eV": 1.39, "least_direct_gap_at": "zone-boundary point k = (0.5, 0.5, 0)", "sizes_of_the_largest_moments_within_atomic_spheres_μB": {"Fe": 4.02, "O": 0.2}}, "ground_state": {"method": "r²SCAN+U", "program": "dft", "energy_above_hull_meV_per_atom": 40, "band_gap_eV": 0.83, "magnetic_order": "ferrimagnetic"}, "notes_on_the_results": {"notes": ["Both edges belong to the majority spin."]}, "run_times": {"this_property": ["HSE06 single point with band energies (18 atoms, 45 k-points, bands at 5 k-points, spin-polarised): 57 s on 16 vCPUs (AMD EPYC)."]}}